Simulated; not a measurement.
{"formula": "CaCoF4", "space_group": "I4_1/a", "property": "band gap and magnetic moments under pressure", "method": {"name": "r²SCAN+U (U = 2.3 eV on Co), from cells of slightly less and more volume with the shape and atoms relaxed, at 0 K", "program": "dft", "known_error": "In our tests of r²SCAN on nine mostly stiff crystals without moments, the gap's dE/d ln V was on average 1.0 eV from the measured one and its dE/dP 7 meV per GPa, though a soft crystal's error per GPa can be many times that, and those tests say nothing of a magnet's slopes."}, "notes": ["The remaining notes are on the crystal's structure and ground state.", "In our tests on five chlorides and bromides, the gap in r²SCAN with a U was up to 1.5 eV too narrow. We have tested no fluoride, whose gap may be several eV too narrow.", "r²SCAN+U can choose the wrong magnetic order, or give one to a crystal that really has none."], "caution": "Some of these results are doubtful; see the notes after them.", "structure": {"origin_choice": 2, "cell": {"a": 5.26, "c": 10.854}, "sites": [["Ca", "4a", 0, 0.25, 0.125], ["Co", "4b", 0, 0.25, 0.625], ["F", "16f", 0.1942, 0.001, 0.2787]], "relaxed_in": "r²SCAN+U (U = 2.3 eV on Co)", "starting_structure": "a calculated one from the Alexandria database"}, "values": {"gap_slope_with_pressure_meV_per_GPa": 24.0, "gap_slope_with_log_volume_eV": -1.64, "least_direct_gap_slope_with_log_volume_eV": -1.63, "log_moment_slope_with_log_volume": 0.08, "hydrostatic_bulk_modulus_GPa": 68.5}, "ground_state": {"method": "r²SCAN+U", "program": "dft", "energy_above_hull_meV_per_atom": 25, "band_gap_eV": 4.73, "magnetic_order": "antiferromagnetic"}, "notes_on_the_results": {"notes": ["With 2% less and more volume (steps of 0.02 in ln V), and the shape and atoms relaxed, in the same magnetic order, the pressure changes by +1.41 and −1.33 GPa, which is a bulk modulus of 68.5 GPa. Each 1% of volume changes a by 0.28% and c by 0.44%.", "The r²SCAN+U gap changes by +34 meV when squeezed and by −32 meV when stretched, so dE/d ln V is −1.64 eV and dE/dP is 24.0 meV per GPa.", "The least direct gap changes by +34 meV when squeezed and by −31 meV when stretched, so its dE/d ln V is −1.63 eV and its dE/dP is 23.8 meV per GPa.", "The integral of the spin density's size, which is 0.50 μB per atom, changes by −0.16% when squeezed and by +0.16% when stretched, so d ln m/d ln V is 0.08.", "In this method a strain lowers the structure's energy, so it is mechanically unstable, and these results are for it with its symmetry kept."]}, "run_times": {"this_property": ["r²SCAN+U relaxation in a fixed cell, 5 runs (12 atoms, 245 k-points, spin-polarised): from 15 s (2 steps) to 26 s (4 steps) on 16 vCPUs (AMD EPYC), summing to 1.7 min.", "r²SCAN+U single point with band energies, 3 runs (12 atoms, 245 k-points, bands at 27 k-points, spin-polarised): 11 to 15 s each on 16 vCPUs (AMD EPYC), summing to 40 s.", "Together these used 38 vCPU-minutes."]}}